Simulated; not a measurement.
{"formula": "Mg3SeS2", "space_group": "Immm", "property": "point defect", "of": {"defect": "Al on Mg's site", "site": ["Mg", "4i", 0, 0, 0.3254]}, "method": {"name": "r²SCAN supercell at one k-point, searched from several starting structures in PBEsol, corrected for its size, and set against HSE06's band edges", "program": "VASP 6.6.1, with our DFT code for the band edges and the permittivity, and pydefect 0.10.1 for the correction", "known_error": "Twenty donors' levels were 0.15 eV from measured ones on average, but the seven deeper than 0.1 eV were 0.4 off and the worst 1.4; formation energies were 0.5 eV off for Schottky and Frenkel pairs, nearly all in halides, and a like calculation of neutral oxygen vacancies was 0.8 eV off."}, "notes": ["Charges from +1 to −1 were calculated, in a supercell of 54 atoms whose images lie 11.2 Å apart. There, at one mean-value k-point, away from Γ, VASP relaxed twelve defect structures with PBEsol, and then, with r²SCAN, the best at each charge that the defect held. A relaxation stops, often at its first step in the second functional, once it is predicted to gain under 4 meV more in the first or 8 meV in the second, and that gain is counted. One that runs out of steps may have up to 50 meV left. The size correction (after Kumagai and Oba) uses a static permittivity of 15.5 to 17.0 by axis. Of two sites it is on the one that is lowest at a charge of +1, by 0.10 eV in PBEsol. Its other charges were started only there, and on another site its levels may differ.", "Aligned by the mean electrostatic potential, HSE06's valence-band top lies 0.37 eV below r²SCAN's, and its conduction-band bottom 0.08 eV below r²SCAN's, whose gap is 2.93 eV with the supercell's settings. Unless it is said below, a deep level stays put while those edges move, so its depth changes by that edge's shift.", "The remaining notes are on the crystal's structure and ground state.", "The gap in r²SCAN is typically 20 to 30% too narrow, by our tests."], "caution": "Some of these results are doubtful; see the notes after them.", "values": {"host_band_gap_eV": 3.22, "stable_charges": [1, 0], "further_charges_may_be_stable": true, "transition_levels": [{"charges": "+1/0", "above_valence_band_eV": null, "below_conduction_band_eV": null}], "formation_energy_with_fermi_level_at_valence_band_top_eV": {"+1": -1.46, "0": null, "-1": 4.69}, "formation_energy_with_fermi_level_in_mid_gap_eV": 0.15, "growth_for_these_energies": {"favours_the_defect": "most", "chemical_potentials_from_elements_at_0_K_eV": {"Al": 0.0, "Mg": -1.2}, "in_equilibrium_with": ["the phases into which the crystal would decompose, in its place", "elemental Al", "solid MgSe from the Materials Project", "solid MgAl₂Se₄ (structure by analogy)"]}, "unpaired_electrons": {"+1": 0, "0": 1}}, "structure": {"cell": {"a": 3.74, "b": 5.302, "c": 11.236}, "sites": [["Mg", "2a", 0, 0, 0], ["Mg", "4i", 0, 0, 0.3254], ["Se", "2d", 0.5, 0, 0.5], ["S", "4j", 0.5, 0, 0.1665]], "relaxed_in": "r²SCAN", "starting_structure": "a calculated one from the Alexandria database"}, "ground_state": {"method": "r²SCAN", "program": "our DFT code", "energy_above_hull_meV_per_atom": 15, "magnetic_order": "none"}, "notes_on_the_results": {"notes": ["It isn't known whether the defect can turn negative.", "At a charge of +1, it has 4 S at 2.44 to 2.51 Å and 2 Se at 2.60 Å, where Mg had 4 S at 2.59 to 2.65 Å and 2 Se at 2.71 Å. At a charge of 0 the defect has the localised electron. 40% of its orbital is on one Al, with 14% in all on two Se nearby. The Al's 4 bonds to S, of 2.44 to 2.51 Å, lengthen by 0.11 Å, and its 2 bonds to Se, of 2.60 Å, lengthen by 0.09 Å.", "These energies put the crystal 15 meV per atom above its competing phases of other formulas, which is within the functional's error, so it is taken as level with them, which narrows the chemical potentials' range or fixes them.", "The following capture's numbers are only for information, and aren't settled, since the energy of one of its two charges isn't. At a charge of 0 the defect can capture a hole from the valence-band top, which frees 2.49 eV. The atoms then move, by 1.9 amu^½ Å in mass-weighted distance, and give 0.61 eV to phonons, so the emission peaks at 1.88 eV. Of that relaxation, 0.25 eV is the correction for the cell's size, mostly for the ions' polarisation beyond it. The motion and its forces are only those within the cell. By the forces that set off that motion, the phonons' mean energy is 33 meV, and so the Huang–Rhys factor is 19. That makes the band 0.33 eV wide at half its height in the cold, and 0.44 eV at 300 K. The two states' parabolas cross 1.5 eV up, which is the classical barrier to capture without light. Any error in HSE06's gap passes into these energies.", "At a charge of 0 the electron is loosely trapped. In our tests such ones came out up to 1.1 eV deeper than in HSE06, so that charge's energy and levels aren't settled.", "These numbers aren't settled, and are only for information. With the Fermi level at the valence-band top, the formation energy came out at 1.03 eV at a charge of 0. A localised carrier's energy is from an orbital of the distorted cell without it, and moves with its band edge from r²SCAN to HSE06. Counted from the valence-band top, the runs put the level (+1/0) at 2.49 eV.", "With the Fermi level less than 1.46 eV above the valence-band top its energy is below zero, so it would form until it had pushed the Fermi level back.", "Only the nearest neighbours are listed, so longer bonds may be left out. HSE06 often makes so wide a gap too narrow, by a few tenths of an eV or, in the widest, by over 2 eV, so levels may lie further from one edge or both than is given, and one just inside the true gap may be missed. The edges' error also passes into the formation energies of charged states, and of those with a shallow or localised carrier."]}, "run_times": {"this_property": ["Our DFT code, r²SCAN single point (6 atoms, 72 k-points): 7 s on 4 vCPUs (AMD EPYC).", "Our DFT code, HSE06 single point with band energies (6 atoms, 72 k-points, bands at 1 k-point): 22 s on 16 vCPUs (AMD EPYC).", "Our DFT code, r²SCAN single point with band energies (6 atoms, 243 k-points, bands at 4 k-points): 10 s on 4 vCPUs (AMD EPYC).", "Our DFT code, r²SCAN DFPT Γ-point phonons, permittivity and Born charges with their ground state (6 atoms, 135 k-points, further k-points of its own for the field's response): 13 s on 16 vCPUs (AMD EPYC).", "pydefect, finite-size charge corrections, 19 runs: 2 to 3 s each on 4 vCPUs, summing to 44 s.", "Its runs, timed or not, include those on the perfect crystal, and any on an element, but not those behind its hull of competing phases."]}}